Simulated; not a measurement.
{"formula": "Rb2KNaI4", "space_group": "P2/m", "property": "refractive index and optical absorption", "method": {"name": "r²SCAN+rVV10 by independent particles, moved to HSE06's gap, without excitons, local fields, phonons or spin–orbit coupling", "program": "dft", "known_error": "In our tests on 54 crystals with direct gaps over 1.2 eV, it missed the refractive index measured below the gap by 3% on average, while Abbe numbers were about a quarter too high, and absorption near the edge was often only half the measured."}, "notes": ["The onsets rest on HSE06's gap, which is too narrow in such halides, and leave out excitons, which lower a real edge and so take back part of that error. In our tests on five, that gap lay from 1.5 eV under the measured edge of absorption to 0.3 above it.", "The remaining notes are on the crystal's structure and ground state.", "The gap of a halide in r²SCAN+rVV10 is typically 25 to 35% too narrow, by our tests.", "With spin–orbit coupling a gap in r²SCAN+rVV10 is usually too narrow, so it needn't be nearer the real one than the gap without."], "caution": "Some of these results are doubtful; see the notes after them.", "values": {"refractive_index_at_long_wavelengths": 1.74, "electronic_permittivity": 3.03, "refractive_index_at_589_nm": 1.78, "birefringence_at_long_wavelengths": 0.004, "birefringence_at_589_nm": 0.004, "abbe_number": 26, "onset_of_direct_absorption_at_1_per_μm_eV": 4.79, "onset_above_band_gap_eV": 0.02, "onset_of_direct_absorption_at_10_per_μm_eV": 5.65, "direct_absorption_at_589_nm_per_μm": 0, "efficiency_of_an_ideal_solar_cell_0.5_μm_thick_by_direct_absorption_percent": 0.0}, "structure": {"cell": {"a": 8.557, "b": 4.93, "c": 8.643, "beta": 109.13}, "sites": [["Rb", "1a", 0, 0, 0], ["Rb", "1e", 0.5, 0.5, 0], ["K", "1f", 0, 0.5, 0.5], ["Na", "1g", 0.5, 0, 0.5], ["I", "2m", 0.2551, 0, 0.729], ["I", "2n", 0.2697, 0.5, 0.2772]], "relaxed_in": "r²SCAN+rVV10", "starting_structure": "a calculated one from the Alexandria database"}, "ground_state": {"method": "r²SCAN+rVV10", "program": "dft", "energy_above_hull_meV_per_atom": 17, "magnetic_order": "none"}, "notes_on_the_results": {"notes": ["Every transition is moved up by 0.45 eV, which makes the least direct gap 4.77 eV, as in HSE06. That is also its band gap.", "The transition across r²SCAN+rVV10's least direct gap, at Γ, is allowed: its Kane energy 2|p|²/m is 8.05 eV, as a mean over polarisations. That is summed over the 3 transitions within about 0.03 eV of the lowest.", "The polarisations' onsets lie close together: their spread, from where one reaches 1 per μm to where all do, is 0.01 eV.", "Up to 12 eV, the mean ε₂, smoothed by 0.1 eV, has peaks of 5.8 at 6.8 eV and 5.7 at 8.9 eV.", "Spin–orbit coupling, which is left out, narrows the least direct gap by 0.35 eV, and may move the onsets by as much."]}, "run_times": {"this_property": ["HSE06 single point (8 atoms, 16 k-points): 13 s on 16 vCPUs (Intel Xeon).", "r²SCAN+rVV10 single point with independent-particle optics (8 atoms, 54 k-points, 110 bands, k·p interpolation between the k-points): 64 s on 4 vCPUs (Intel Xeon).", "r²SCAN+rVV10 single point with independent-particle optics (8 atoms, 54 k-points, 1 k-point for the optics, 26 empty bands): 38 s on 4 vCPUs (Intel Xeon).", "Together these used 10 vCPU-minutes."]}}